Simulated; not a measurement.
{"formula": "C2H4AgN5O5", "space_group": "Cc", "property": "large polarons", "method": {"name": "r²SCAN+rVV10, by Fröhlich's model and Feynman's solution of it, from the band masses, the Born charges and the vibrations at Γ, with the response to a field in r²SCAN", "program": "dft", "known_error": "In our tests on six simple semiconductors and halides, the electrons' coupling lay within 20% of the value that follows from measurements in five (listed by Devreese, arXiv:cond-mat/0004497) and was half of it in CuCl (whose measured phonon we took from memory), and holes, edges of d or f bands and compounds of Pb, Bi or Po weren't tested."}, "notes": ["Masses are in electron masses, at the polar phonons' energy from each band edge, and α is the Fröhlich coupling. The model leaves out short-range forces, which can trap a carrier whatever its α.", "Here k is in the reciprocal vectors of the cell that is given.", "The remaining notes are on the crystal's structure and ground state.", "r²SCAN+rVV10 puts Cu's and Ag's filled d levels too high, so such a compound's gap is typically 0.6 to 1.1 eV too narrow, and can close."], "caution": "Some of these results are doubtful; see the notes after them.", "structure": {"cell": {"a": 9.92, "b": 12.401, "c": 5.358, "beta": 91.79}, "sites": [["Ag", "4a", -0.0053, 0.0867, -0.0057], ["C", "4a", 0.0799, 0.3245, 0.7015], ["C", "4a", 0.187, 0.3999, 0.3729], ["O", "4a", 0.0647, 0.2827, 0.9048], ["O", "4a", 0.101, 0.106, 0.506], ["O", "4a", 0.2229, 0.0389, 0.0064], ["O", "4a", 0.2763, 0.425, 0.2306], ["O", "4a", 0.3197, 0.1181, 0.5049], ["N", "4a", 0.051, 0.4166, 0.3408], ["N", "4a", 0.203, 0.3495, 0.6004], ["N", "4a", 0.215, 0.0631, 0.5066], ["N", "4a", 0.3277, 0.3315, 0.7167], ["N", "4a", 0.4849, 0.1423, 0.0272], ["H", "4a", 0.0094, 0.4049, 0.1661], ["H", "4a", 0.3234, 0.3582, 0.8969], ["H", "4a", 0.3456, 0.2505, 0.7129], ["H", "4a", 0.3961, 0.1085, 0.0815]], "relaxed_in": "r²SCAN+rVV10", "starting_structure": "a measured one from the Crystallography Open Database"}, "values": {"electron_frohlich_coupling": null, "electron_polaron_binding_meV": null, "electron_polaron_mass_m_e": null, "hole_frohlich_coupling": 18.2, "hole_polaron_binding_meV": null, "hole_polaron_mass_m_e": null, "mean_longitudinal_polar_phonon_meV": 33}, "ground_state": {"method": "r²SCAN+rVV10", "program": "dft", "energy_above_hull_meV_per_atom": 408, "magnetic_order": "none"}, "notes_on_the_results": {"notes": ["ε∞ is 2.88 and ε₀ is 5.55, and 1/ε∞ − 1/ε₀, as a mean over directions, is 0.168. The longitudinal polar modes that screen most lie between 7 and 185 meV. One mean stands for them only roughly.", "Electrons, at a point near k = (0.44, 0.01, 0.32): the conductivity mass is 7.5, and α uses ⟨√m⟩² = 10. Summed over the polar modes, α is 12.77, and with a mean phonon of 34 meV the length √(ħ/2mω) is 3.3 Å. The polaron is bound by 685 meV, and its mass is 9500. With the band's anisotropy, the coupling is taken to add to the polaron's mass as α = 16.63 would in a round band. By direction and band, the masses run from about 3.7 to 24 or more, so one mass stands for them only roughly. The polaron's binding and mass are unsure, since so strongly coupled a carrier may well trap itself and hop, which a large polaron's model doesn't describe. None of these numbers for the electrons counts as a value, since in r²SCAN+rVV10 another valley at a point near k = (0.19, 0.03, −0.35), or a flat stretch of the band, lies within 0.05 eV of their edge, and the model leaves that out.", "Holes, at a point near k = (0, 0.44, 0): the conductivity mass is 16, and α uses ⟨√m⟩² = 20. Summed over the polar modes, α is 18.22, and with a mean phonon of 33 meV the length √(ħ/2mω) is 2.4 Å. The polaron is bound by 1250 meV, and its mass is 35000. The polaron's binding and mass count as no value, since so strongly coupled a carrier may well trap itself and hop, which a large polaron's model doesn't describe.", "The remaining notes are on the crystal's structure and ground state.", "Its volume ends 6% smaller than in the measured structure from which it began. The calculation leaves out thermal and zero-point expansion."]}, "run_times": {"this_property": ["r²SCAN+rVV10 finite-difference Γ-point phonons with their ground state (34 atoms, 30 k-points): 15 min on 16 vCPUs (Intel Xeon).", "r²SCAN DFPT permittivity and Born charges with their ground state (34 atoms, 30 k-points, further k-points of its own for the field's response): 42 s on 16 vCPUs (Intel Xeon).", "r²SCAN+rVV10 single point with band energies, 6 runs (34 atoms, 30 k-points): from 9 s (bands at 1 k-point) to 1.8 min (bands at 393 k-points) on 16 vCPUs (Intel Xeon), summing to 3.4 min.", "Together these used 5.2 vCPU-hours."]}}